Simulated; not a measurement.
{"series": "exchange with a surface group, as the site's atoms change (reaction: PH₃(g) + H* → PH₂* + H₂(g); crystal: Ge; face: (001)-2×1; cover of the other sites: H)", "what_changes": "the site's atoms", "about": "These values are gathered from the members' own records, and the series may have further members that aren't given here. A pair of members is compared in the methods that have both. The methods disagree on it if two put it in opposite orders, each by more than any stated margin, and it's otherwise too close to tell if one is within that margin. Signs are counted likewise. A percentage is null where the mean size is within the margin. Agreement between methods doesn't show that they're right.", "quantities": [{"quantity": "the barrier from the lowest earlier minimum on the surface to the saddle, in eV", "methods_and_checks": ["Plane-wave PAW DFT on slabs in the DFT code, with no zero-point terms. A learned potential proposed the structures, r²SCAN+rVV10 converged them, and any other method is a single point on those. This sort of step hasn't been checked against measurements. Where 17 of our saddles' energies from the gas were set against experiments, mostly for small molecules on silicon and metals, r²SCAN+rVV10 was off by 0.38 eV on average (70% of their mean size), and too low in 16. On the same structures the error was 0.30 eV (55%) in rev-vdW-DF2, 0.28 eV (51%) in RPBE. RPBE has no dispersion term, so can put a state that dispersion binds, as it does a large adsorbed molecule, far too high. The methods' agreement is therefore also counted without it. A value “on a cluster” is a hybrid's on the slab, corrected to the named method on a cluster that is cut from it, and so isn't independent of that hybrid's."], "members": [{"member": "at a surface Ge atom", "r²SCAN+rVV10": 2.1, "CCSD(T) on a cluster": 2.57, "HSE06-D3(BJ)": 2.18, "rev-vdW-DF2": 1.92, "RPBE": 1.95, "ωB97M-V": 2.61}, {"member": "at a surface Sn atom next to Ge", "r²SCAN+rVV10": 1.66, "CCSD(T) on a cluster": 2.1, "HSE06-D3(BJ)": 1.76, "rev-vdW-DF2": 1.52, "RPBE": 1.56, "ωB97M-V": 2.18}], "agreement": {"margin": 0.03, "all methods but CCSD(T) on a cluster and RPBE": {"on_each_member's_sign": {"agree": 2, "disagree": 0}, "on_each_pair's_order": {"agree": 1, "disagree": 0}}, "all methods": {"on_each_member's_sign": {"agree": 2, "disagree": 0}, "on_each_pair's_order": {"agree": 1, "disagree": 0}}, "HSE06-D3(BJ) against r²SCAN+rVV10": {"on_each_member's_sign": {"agree": 2, "disagree": 0}, "on_each_pair's_order": {"agree": 1, "disagree": 0}, "mean_difference": 0.09, "mean_absolute_difference_as_percent_of_the_mean_size": 4.8, "mean_absolute_difference_in_changes_between_members_as_percent_of_their_mean_size": 4.5}, "rev-vdW-DF2 against r²SCAN+rVV10": {"on_each_member's_sign": {"agree": 2, "disagree": 0}, "on_each_pair's_order": {"agree": 1, "disagree": 0}, "mean_difference": -0.16, "mean_absolute_difference_as_percent_of_the_mean_size": 8.5, "mean_absolute_difference_in_changes_between_members_as_percent_of_their_mean_size": 9.1}, "ωB97M-V against r²SCAN+rVV10": {"on_each_member's_sign": {"agree": 2, "disagree": 0}, "on_each_pair's_order": {"agree": 1, "disagree": 0}, "mean_difference": 0.515, "mean_absolute_difference_as_percent_of_the_mean_size": 27.4, "mean_absolute_difference_in_changes_between_members_as_percent_of_their_mean_size": 2.3}, "CCSD(T) on a cluster against r²SCAN+rVV10": {"on_each_member's_sign": {"agree": 2, "disagree": 0}, "on_each_pair's_order": {"agree": 1, "disagree": 0}, "mean_difference": 0.455, "mean_absolute_difference_as_percent_of_the_mean_size": 24.2, "mean_absolute_difference_in_changes_between_members_as_percent_of_their_mean_size": 6.8}, "RPBE against r²SCAN+rVV10": {"on_each_member's_sign": {"agree": 2, "disagree": 0}, "on_each_pair's_order": {"agree": 1, "disagree": 0}, "mean_difference": -0.125, "mean_absolute_difference_as_percent_of_the_mean_size": 6.6, "mean_absolute_difference_in_changes_between_members_as_percent_of_their_mean_size": 11.4}}}, {"quantity": "the largest rise on the whole way from the reactants to the products, any desorption included, in eV", "methods_and_checks": ["Plane-wave PAW DFT on slabs in the DFT code, with no zero-point terms. A learned potential proposed the structures, r²SCAN+rVV10 converged them, and any other method is a single point on those. This sort of step hasn't been checked against measurements. Where 17 of our saddles' energies from the gas were set against experiments, mostly for small molecules on silicon and metals, r²SCAN+rVV10 was off by 0.38 eV on average (70% of their mean size), and too low in 16. On the same structures the error was 0.30 eV (55%) in rev-vdW-DF2, 0.28 eV (51%) in RPBE. RPBE has no dispersion term, so can put a state that dispersion binds, as it does a large adsorbed molecule, far too high. The methods' agreement is therefore also counted without it. A value “on a cluster” is a hybrid's on the slab, corrected to the named method on a cluster that is cut from it, and so isn't independent of that hybrid's."], "members": [{"member": "at a surface Ge atom", "r²SCAN+rVV10": 2.1, "CCSD(T) on a cluster": 2.57, "HSE06-D3(BJ)": 2.18, "rev-vdW-DF2": 1.92, "RPBE": 2.15, "ωB97M-V": 2.61}, {"member": "at a surface Sn atom next to Ge", "r²SCAN+rVV10": 1.66, "CCSD(T) on a cluster": 2.1, "HSE06-D3(BJ)": 1.76, "rev-vdW-DF2": 1.52, "RPBE": 1.67, "ωB97M-V": 2.18}], "agreement": {"margin": 0.03, "all methods but CCSD(T) on a cluster and RPBE": {"on_each_member's_sign": {"agree": 2, "disagree": 0}, "on_each_pair's_order": {"agree": 1, "disagree": 0}}, "all methods": {"on_each_member's_sign": {"agree": 2, "disagree": 0}, "on_each_pair's_order": {"agree": 1, "disagree": 0}}, "HSE06-D3(BJ) against r²SCAN+rVV10": {"on_each_member's_sign": {"agree": 2, "disagree": 0}, "on_each_pair's_order": {"agree": 1, "disagree": 0}, "mean_difference": 0.09, "mean_absolute_difference_as_percent_of_the_mean_size": 4.8, "mean_absolute_difference_in_changes_between_members_as_percent_of_their_mean_size": 4.5}, "rev-vdW-DF2 against r²SCAN+rVV10": {"on_each_member's_sign": {"agree": 2, "disagree": 0}, "on_each_pair's_order": {"agree": 1, "disagree": 0}, "mean_difference": -0.16, "mean_absolute_difference_as_percent_of_the_mean_size": 8.5, "mean_absolute_difference_in_changes_between_members_as_percent_of_their_mean_size": 9.1}, "ωB97M-V against r²SCAN+rVV10": {"on_each_member's_sign": {"agree": 2, "disagree": 0}, "on_each_pair's_order": {"agree": 1, "disagree": 0}, "mean_difference": 0.515, "mean_absolute_difference_as_percent_of_the_mean_size": 27.4, "mean_absolute_difference_in_changes_between_members_as_percent_of_their_mean_size": 2.3}, "CCSD(T) on a cluster against r²SCAN+rVV10": {"on_each_member's_sign": {"agree": 2, "disagree": 0}, "on_each_pair's_order": {"agree": 1, "disagree": 0}, "mean_difference": 0.455, "mean_absolute_difference_as_percent_of_the_mean_size": 24.2, "mean_absolute_difference_in_changes_between_members_as_percent_of_their_mean_size": 6.8}, "RPBE against r²SCAN+rVV10": {"on_each_member's_sign": {"agree": 2, "disagree": 0}, "on_each_pair's_order": {"agree": 1, "disagree": 0}, "mean_difference": 0.03, "mean_absolute_difference_as_percent_of_the_mean_size": 1.6, "mean_absolute_difference_in_changes_between_members_as_percent_of_their_mean_size": 9.1}}}, {"quantity": "the saddle's energy from the gas, in eV", "methods_and_checks": ["Plane-wave PAW DFT on slabs in the DFT code, with no zero-point terms. A learned potential proposed the structures, r²SCAN+rVV10 converged them, and any other method is a single point on those. This sort of step hasn't been checked against measurements. Where 17 of our saddles' energies from the gas were set against experiments, mostly for small molecules on silicon and metals, r²SCAN+rVV10 was off by 0.38 eV on average (70% of their mean size), and too low in 16. On the same structures the error was 0.30 eV (55%) in rev-vdW-DF2, 0.28 eV (51%) in RPBE. RPBE has no dispersion term, so can put a state that dispersion binds, as it does a large adsorbed molecule, far too high. The methods' agreement is therefore also counted without it. A value “on a cluster” is a hybrid's on the slab, corrected to the named method on a cluster that is cut from it, and so isn't independent of that hybrid's."], "members": [{"member": "at a surface Ge atom", "r²SCAN+rVV10": 1.88, "CCSD(T) on a cluster": 2.27, "HSE06-D3(BJ)": 1.85, "rev-vdW-DF2": 1.72, "RPBE": 2.15, "ωB97M-V": 2.31}, {"member": "at a surface Sn atom next to Ge", "r²SCAN+rVV10": 1.47, "CCSD(T) on a cluster": 1.88, "HSE06-D3(BJ)": 1.5, "rev-vdW-DF2": 1.35, "RPBE": 1.67, "ωB97M-V": 1.95}], "agreement": {"margin": 0.03, "all methods but CCSD(T) on a cluster and RPBE": {"on_each_member's_sign": {"agree": 2, "disagree": 0}, "on_each_pair's_order": {"agree": 1, "disagree": 0}}, "all methods": {"on_each_member's_sign": {"agree": 2, "disagree": 0}, "on_each_pair's_order": {"agree": 1, "disagree": 0}}, "HSE06-D3(BJ) against r²SCAN+rVV10": {"on_each_member's_sign": {"agree": 2, "disagree": 0}, "on_each_pair's_order": {"agree": 1, "disagree": 0}, "mean_difference": 0.0, "mean_absolute_difference_as_percent_of_the_mean_size": 1.8, "mean_absolute_difference_in_changes_between_members_as_percent_of_their_mean_size": 14.6}, "rev-vdW-DF2 against r²SCAN+rVV10": {"on_each_member's_sign": {"agree": 2, "disagree": 0}, "on_each_pair's_order": {"agree": 1, "disagree": 0}, "mean_difference": -0.14, "mean_absolute_difference_as_percent_of_the_mean_size": 8.4, "mean_absolute_difference_in_changes_between_members_as_percent_of_their_mean_size": 9.8}, "ωB97M-V against r²SCAN+rVV10": {"on_each_member's_sign": {"agree": 2, "disagree": 0}, "on_each_pair's_order": {"agree": 1, "disagree": 0}, "mean_difference": 0.455, "mean_absolute_difference_as_percent_of_the_mean_size": 27.2, "mean_absolute_difference_in_changes_between_members_as_percent_of_their_mean_size": 12.2}, "CCSD(T) on a cluster against r²SCAN+rVV10": {"on_each_member's_sign": {"agree": 2, "disagree": 0}, "on_each_pair's_order": {"agree": 1, "disagree": 0}, "mean_difference": 0.4, "mean_absolute_difference_as_percent_of_the_mean_size": 23.9, "mean_absolute_difference_in_changes_between_members_as_percent_of_their_mean_size": 4.9}, "RPBE against r²SCAN+rVV10": {"on_each_member's_sign": {"agree": 2, "disagree": 0}, "on_each_pair's_order": {"agree": 1, "disagree": 0}, "mean_difference": 0.235, "mean_absolute_difference_as_percent_of_the_mean_size": 14.0, "mean_absolute_difference_in_changes_between_members_as_percent_of_their_mean_size": 17.1}}}, {"quantity": "the adsorption energy, in eV", "methods_and_checks": ["Plane-wave PAW DFT on slabs in the DFT code, with no zero-point terms. A learned potential proposed the structures, r²SCAN+rVV10 converged them, and any other method is a single point on those. This sort of step hasn't been checked against measurements. Where 17 of our saddles' energies from the gas were set against experiments, mostly for small molecules on silicon and metals, r²SCAN+rVV10 was off by 0.38 eV on average (70% of their mean size), and too low in 16. On the same structures the error was 0.30 eV (55%) in rev-vdW-DF2, 0.28 eV (51%) in RPBE. RPBE has no dispersion term, so can put a state that dispersion binds, as it does a large adsorbed molecule, far too high. The methods' agreement is therefore also counted without it. A value “on a cluster” is a hybrid's on the slab, corrected to the named method on a cluster that is cut from it, and so isn't independent of that hybrid's."], "members": [{"member": "at a surface Ge atom", "r²SCAN+rVV10": -0.23, "CCSD(T) on a cluster": -0.3, "HSE06-D3(BJ)": -0.33, "rev-vdW-DF2": -0.2, "RPBE": 0.2, "ωB97M-V": -0.3}, {"member": "at a surface Sn atom next to Ge", "r²SCAN+rVV10": -0.19, "CCSD(T) on a cluster": -0.22, "HSE06-D3(BJ)": -0.26, "rev-vdW-DF2": -0.17, "RPBE": 0.11, "ωB97M-V": -0.23}], "agreement": {"margin": 0.03, "all methods but CCSD(T) on a cluster and RPBE": {"on_each_member's_sign": {"agree": 2, "disagree": 0}, "on_each_pair's_order": {"agree": 0, "disagree": 0, "too_close_to_tell": 1}}, "all methods": {"on_each_member's_sign": {"agree": 0, "disagree": 2}, "on_each_pair's_order": {"agree": 0, "disagree": 1}}, "HSE06-D3(BJ) against r²SCAN+rVV10": {"on_each_member's_sign": {"agree": 2, "disagree": 0}, "on_each_pair's_order": {"agree": 1, "disagree": 0}, "mean_difference": -0.085, "mean_absolute_difference_as_percent_of_the_mean_size": 40.5, "mean_absolute_difference_in_changes_between_members_as_percent_of_their_mean_size": 75.0}, "rev-vdW-DF2 against r²SCAN+rVV10": {"on_each_member's_sign": {"agree": 2, "disagree": 0}, "on_each_pair's_order": {"agree": 0, "disagree": 0, "too_close_to_tell": 1}, "mean_difference": 0.025, "mean_absolute_difference_as_percent_of_the_mean_size": 11.9, "mean_absolute_difference_in_changes_between_members_as_percent_of_their_mean_size": 25.0}, "ωB97M-V against r²SCAN+rVV10": {"on_each_member's_sign": {"agree": 2, "disagree": 0}, "on_each_pair's_order": {"agree": 1, "disagree": 0}, "mean_difference": -0.055, "mean_absolute_difference_as_percent_of_the_mean_size": 26.2, "mean_absolute_difference_in_changes_between_members_as_percent_of_their_mean_size": 75.0}, "CCSD(T) on a cluster against r²SCAN+rVV10": {"on_each_member's_sign": {"agree": 2, "disagree": 0}, "on_each_pair's_order": {"agree": 1, "disagree": 0}, "mean_difference": -0.05, "mean_absolute_difference_as_percent_of_the_mean_size": 23.8, "mean_absolute_difference_in_changes_between_members_as_percent_of_their_mean_size": 100.0}, "RPBE against r²SCAN+rVV10": {"on_each_member's_sign": {"agree": 0, "disagree": 2}, "on_each_pair's_order": {"agree": 0, "disagree": 1}, "mean_difference": 0.365, "mean_absolute_difference_as_percent_of_the_mean_size": 173.8, "mean_absolute_difference_in_changes_between_members_as_percent_of_their_mean_size": 325.0}}}, {"quantity": "the reaction energy, in eV", "methods_and_checks": ["Plane-wave PAW DFT on slabs in the DFT code, with no zero-point terms. A learned potential proposed the structures, r²SCAN+rVV10 converged them, and any other method is a single point on those. This sort of step hasn't been checked against measurements. Where 17 of our saddles' energies from the gas were set against experiments, mostly for small molecules on silicon and metals, r²SCAN+rVV10 was off by 0.38 eV on average (70% of their mean size), and too low in 16. On the same structures the error was 0.30 eV (55%) in rev-vdW-DF2, 0.28 eV (51%) in RPBE. RPBE has no dispersion term, so can put a state that dispersion binds, as it does a large adsorbed molecule, far too high. The methods' agreement is therefore also counted without it. A value “on a cluster” is a hybrid's on the slab, corrected to the named method on a cluster that is cut from it, and so isn't independent of that hybrid's."], "members": [{"member": "at a surface Ge atom", "r²SCAN+rVV10": -0.32, "CCSD(T) on a cluster": -0.29, "HSE06-D3(BJ)": -0.39, "rev-vdW-DF2": -0.36, "RPBE": -0.13, "ωB97M-V": -0.25}, {"member": "at a surface Sn atom next to Ge", "r²SCAN+rVV10": -0.43, "CCSD(T) on a cluster": -0.4, "HSE06-D3(BJ)": -0.49, "rev-vdW-DF2": -0.47, "RPBE": -0.29, "ωB97M-V": -0.34}], "agreement": {"margin": 0.03, "all methods but CCSD(T) on a cluster and RPBE": {"on_each_member's_sign": {"agree": 2, "disagree": 0}, "on_each_pair's_order": {"agree": 1, "disagree": 0}}, "all methods": {"on_each_member's_sign": {"agree": 2, "disagree": 0}, "on_each_pair's_order": {"agree": 1, "disagree": 0}}, "HSE06-D3(BJ) against r²SCAN+rVV10": {"on_each_member's_sign": {"agree": 2, "disagree": 0}, "on_each_pair's_order": {"agree": 1, "disagree": 0}, "mean_difference": -0.065, "mean_absolute_difference_as_percent_of_the_mean_size": 17.3, "mean_absolute_difference_in_changes_between_members_as_percent_of_their_mean_size": 9.1}, "rev-vdW-DF2 against r²SCAN+rVV10": {"on_each_member's_sign": {"agree": 2, "disagree": 0}, "on_each_pair's_order": {"agree": 1, "disagree": 0}, "mean_difference": -0.04, "mean_absolute_difference_as_percent_of_the_mean_size": 10.7, "mean_absolute_difference_in_changes_between_members_as_percent_of_their_mean_size": 0.0}, "ωB97M-V against r²SCAN+rVV10": {"on_each_member's_sign": {"agree": 2, "disagree": 0}, "on_each_pair's_order": {"agree": 1, "disagree": 0}, "mean_difference": 0.08, "mean_absolute_difference_as_percent_of_the_mean_size": 21.3, "mean_absolute_difference_in_changes_between_members_as_percent_of_their_mean_size": 18.2}, "CCSD(T) on a cluster against r²SCAN+rVV10": {"on_each_member's_sign": {"agree": 2, "disagree": 0}, "on_each_pair's_order": {"agree": 1, "disagree": 0}, "mean_difference": 0.03, "mean_absolute_difference_as_percent_of_the_mean_size": 8.0, "mean_absolute_difference_in_changes_between_members_as_percent_of_their_mean_size": 0.0}, "RPBE against r²SCAN+rVV10": {"on_each_member's_sign": {"agree": 2, "disagree": 0}, "on_each_pair's_order": {"agree": 1, "disagree": 0}, "mean_difference": 0.165, "mean_absolute_difference_as_percent_of_the_mean_size": 44.0, "mean_absolute_difference_in_changes_between_members_as_percent_of_their_mean_size": 45.5}}}]}